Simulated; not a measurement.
{"material": "amorphous Hf₅₀Zr₂₇Al₁₃Nb₁₀ oxide", "nominal_atomic_percent": {"Al": 4.36, "Hf": 16.75, "Nb": 3.35, "O": 66.5, "Zr": 9.05}, "how_its_cells_were_made": "The learned potential PET-MAD-S 1.6 cooled 6 melts of about 101 atoms (starting temperature 4300 to 4500 K) at 94 to 99 K/ps, with its pressure corrected to DFT's, to 45% of their starting temperature, and then to 300 K in a few ps. VASP, in r²SCAN+rVV10 without spin, then relaxed each glass's atoms and volume at 0 K. Springs kept the hot anions from pairing. So fast a quench leaves more disorder than a real glass has, and the composition may really crystallise or unmix.", "cell": "Number 6 of 6. One cell's values scatter about the glass's.", "atoms_in_the_cell": {"Al": 3, "Hf": 17, "Nb": 3, "O": 66, "Zr": 10}, "structure": {"method": "A learned potential's quench, last relaxed in r²SCAN+rVV10 by our DFT code.", "cubic_cell_side_angstrom": 10.703, "positions_angstrom": {"Al": [[6.51, 7.73, 7.8], [1.36, 4.05, 8.85], [8.02, 7.79, 10.52]], "Hf": [[10.06, 7.49, 2.46], [10.04, 6.65, 7.91], [2.84, 0.31, 4.49], [6.45, 3.07, 4.51], [6.44, 3.17, 0.76], [9.61, 4.35, 3.35], [8.07, 0.72, 6.94], [10.26, 0.09, 4.28], [9.84, 3.64, 6.51], [3.83, 2.94, 6.64], [3.81, 3.93, 2.97], [3.05, 7.46, 2.96], [6.97, 4.14, 8.16], [3.95, 6.02, 7.65], [4.45, 8.55, 5.59], [6.81, 10.62, 10.19], [4.48, 0.13, 1.59]], "Nb": [[3.79, 2.58, 10.01], [9.34, 4.87, 0.14], [4.48, 7.83, 10.66]], "O": [[6.42, 8.15, 6.03], [8.32, 7.76, 7.49], [6.41, 2.1, 2.68], [8.22, 2.63, 7.54], [8.58, 9.49, 10.32], [10.38, 7.13, 5.96], [7.28, 8.57, 3.69], [5.56, 3.37, 9.41], [3.78, 10.29, 6.4], [5.47, 6.84, 1.2], [8.67, 6.33, 3.82], [3.01, 7.21, 6.26], [9.06, 6.58, 9.81], [4.46, 3.68, 1.01], [3.39, 1.47, 2.74], [0.36, 8.14, 8.85], [2.84, 9.01, 4.23], [3.0, 0.96, 0.29], [9.93, 8.88, 3.81], [6.76, 10.67, 8.2], [8.79, 5.03, 7.55], [0.24, 8.31, 0.82], [7.74, 1.67, 10.65], [4.89, 10.45, 3.82], [2.73, 8.68, 9.86], [2.79, 6.75, 1.1], [3.19, 4.01, 8.46], [9.93, 1.61, 5.8], [3.87, 1.49, 8.36], [1.05, 6.96, 3.51], [3.62, 6.41, 9.55], [8.38, 3.72, 4.84], [10.28, 5.5, 1.73], [8.15, 7.26, 1.47], [9.76, 0.15, 8.14], [2.34, 1.8, 5.91], [1.01, 10.32, 5.62], [0.49, 2.83, 7.86], [0.81, 5.25, 7.29], [0.54, 5.42, 9.73], [5.96, 5.95, 7.73], [4.38, 2.88, 4.62], [5.35, 1.43, 0.18], [8.3, 3.8, 1.72], [1.96, 3.08, 10.33], [3.1, 5.59, 3.81], [9.98, 3.24, 10.46], [3.85, 8.92, 1.57], [8.78, 0.52, 2.87], [4.88, 9.81, 10.15], [6.46, 10.22, 1.56], [6.92, 1.22, 5.25], [5.97, 4.78, 3.29], [6.47, 7.92, 9.68], [1.2, 0.47, 3.18], [10.43, 2.64, 2.62], [5.82, 3.46, 6.6], [0.22, 4.38, 4.87], [4.9, 7.44, 3.86], [4.67, 8.24, 7.83], [2.01, 3.66, 2.32], [1.61, 10.61, 8.64], [3.16, 4.75, 6.19], [0.06, 0.69, 0.51], [8.6, 10.04, 5.52], [7.51, 4.54, 10.2]], "Zr": [[1.49, 7.15, 10.39], [8.54, 8.02, 5.37], [6.6, 6.76, 2.91], [6.93, 10.55, 3.59], [1.63, 1.89, 1.63], [10.59, 9.93, 9.75], [9.23, 1.73, 1.29], [3.6, 10.07, 8.49], [1.52, 5.95, 5.34], [0.81, 0.92, 7.11]]}}, "density": {"method": "The volume that VASP's r²SCAN+rVV10 gave after the learned potential's quench.", "known_error": "It was 4% from the measured density (root mean square) in 45 oxide glasses and dense films.", "g_per_cm3": 7.26}, "thermal_conductivity": {"method": "Calculated by the harmonic theory of Allen and Feldman, in r²SCAN+rVV10 without spin, by our plane-wave PAW DFT code. That relaxed the cell's atoms again at its volume, to 0.003 eV/Å, and found its force constants by perturbation theory, at 500 eV and Γ. They were interpolated to 4×4×4 wavevectors, with the long-ranged forces of the Born charges. A mode's diffusivity sums its couplings to the others by the heat flux, and we gave that sum's delta function a Gaussian's standard deviation of 1.2 meV, which is four spacings of the lower half of the modes. The modes have Bose–Einstein statistics, and the structure is frozen at every temperature. Anharmonicity, the long free paths of sound waves, any electrons' heat and a film's interfaces are left out.", "known_error": "It usually reads low, and it failed its check on films. For about 55 bulk oxide glasses at room temperature, it gave a median 0.8 of the measured value, and 0.65 to 1.1 for eight in ten. About a quarter of those were measured as diffusivities, which we multiplied by our own heat capacities. For 19 oxide and nitride films the median was 0.8 too, but that range was 0.5 to 1.6, and it predicted the changes between one laboratory's films no better than assuming none. In–Zn and In–Ga–Zn oxides read 0.45 to 0.75, and no oxide of Hf or Zr could be checked. Other temperatures are nearly unchecked, and the cold values can be much lower still, as Si₃N₄'s was at 100 K.", "at_300_k_w_per_m_k": 0.861, "along_x_y_and_z_at_300_k_w_per_m_k": [0.901, 0.783, 0.899], "by_temperature_w_per_m_k": {"100 K": 0.402, "150 K": 0.572, "200 K": 0.701, "250 K": 0.794, "300 K": 0.861, "400 K": 0.945, "500 K": 0.992, "600 K": 1.02}}, "dielectric_response": {"method": "Perturbation theory in r²SCAN+rVV10 by our DFT code, on a shifted 2×2×2 mesh, with the ions' part from the harmonic modes at Γ. One soft mode can dominate that part in a cell.", "known_error": "These weren't themselves checked against measurements. In 356 oxide cells both constants were a median 2% above those of a method in VASP, whose static constant erred by about 25% against measured oxides. That one was 1.6 to 1.8 times too high for five of nine films with much La or Zr, and only 0.4 to 0.6 of the four highest measured constants, those of Nb₂O₅, SrTa₂O₆, LaLuO₃ and a bismuth borate.", "electronic_dielectric_constant": 4.44, "static_dielectric_constant": 19.8, "mean_born_charges_e": {"Al": 3.12, "Hf": 5.05, "Nb": 5.56, "O": -2.49, "Zr": 5.22}}, "run_times": ["r²SCAN+rVV10 relaxation, perturbation theory with a field and Allen–Feldman sums in our DFT code (99 atoms): 810 s on 16 vCPUs (AMD EPYC)."]}